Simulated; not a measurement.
{"formula": "C6H5CuN4O2S", "space_group": "P2_1/c", "property": "band gap under pressure", "method": {"name": "r²SCAN+rVV10, from cells of slightly less and more volume with the shape and atoms relaxed, at 0 K", "program": "dft", "known_error": "In our tests of r²SCAN on nine mostly stiff crystals without moments, the gap's dE/d ln V was on average 1.0 eV from the measured one and its dE/dP 7 meV per GPa, though a soft crystal's error per GPa can be many times that."}, "notes": ["Its molecules, chains or layers are only weakly bound to one another, so the modulus, and any slope per GPa, is rough.", "The remaining notes are on the crystal's structure and ground state.", "r²SCAN+rVV10 puts Cu's and Ag's filled d levels too high, so such a compound's gap is typically 0.6 to 1.1 eV too narrow, and can close."], "caution": "Some of these results are doubtful; see the notes after them.", "values": {"gap_slope_with_pressure_meV_per_GPa": -23.2, "gap_slope_with_log_volume_eV": 0.36, "least_direct_gap_slope_with_log_volume_eV": -0.4, "hydrostatic_bulk_modulus_GPa": 15.5}, "structure": {"cell": {"a": 5.901, "b": 13.992, "c": 10.413, "beta": 108.67}, "sites": [["Cu", "4e", 0.0736, 0.0694, 0.4355], ["C", "4e", 0.0113, 0.2225, 0.8827], ["C", "4e", 0.0792, 0.6298, 0.6097], ["C", "4e", 0.2076, 0.7154, 0.9877], ["C", "4e", 0.2394, 0.6161, 0.5415], ["C", "4e", 0.3037, 0.6955, 0.479], ["C", "4e", 0.5001, 0.5145, 0.1538], ["O", "4e", 0.4164, 0.1107, 0.0825], ["O", "4e", 0.5012, 0.7452, 0.8391], ["N", "4e", 0.0538, 0.7012, 0.0555], ["N", "4e", 0.1651, 0.2393, 0.8153], ["N", "4e", 0.3221, 0.0422, 0.3606], ["N", "4e", 0.4723, 0.6863, 0.4073], ["H", "4e", 0.0205, 0.5707, 0.6583], ["H", "4e", 0.2249, 0.1862, 0.7687], ["H", "4e", 0.2255, 0.1938, 0.3086], ["H", "4e", 0.2583, 0.6538, 0.9399], ["H", "4e", 0.3146, 0.5465, 0.5347], ["S", "4e", 0.2503, 0.0259, 0.6716]], "relaxed_in": "r²SCAN+rVV10", "starting_structure": "a measured one from the Crystallography Open Database"}, "ground_state": {"method": "r²SCAN+rVV10", "program": "dft", "energy_above_hull_meV_per_atom": 360, "band_gap_eV": 1.03, "magnetic_order": "none"}, "notes_on_the_results": {"notes": ["With 2% less and more volume (steps of 0.02 in ln V), and the shape and atoms relaxed, the pressure changes by +0.34 and −0.28 GPa, which is a bulk modulus of 15.5 GPa. Each 1% of volume changes a by −0.07%, b by 0.08% and c by 0.78%, and the angles too.", "The r²SCAN+rVV10 gap changes by −7 meV when squeezed and by +7 meV when stretched, so dE/d ln V is 0.36 eV and dE/dP is −23.2 meV per GPa.", "The least direct gap changes by +7 meV when squeezed and by −9 meV when stretched, so its dE/d ln V is −0.40 eV and its dE/dP is 25.7 meV per GPa.", "A slope of under 1 eV in the volume is within the method's error, so even its sign is unsure.", "The remaining notes are on the crystal's structure and ground state.", "Its volume ends 8% smaller than in the measured structure from which it began. The calculation leaves out thermal and zero-point expansion."]}, "run_times": {"this_property": ["r²SCAN+rVV10 relaxation in a fixed cell, 7 runs (76 atoms, 48 k-points): from 36 s (1 step) to 83 s (4 steps) on 16 vCPUs, summing to 7.2 min.", "r²SCAN+rVV10 single point with band energies, 3 runs (76 atoms, 12 k-points): from 20 s (bands at 48 k-points) to 31 s (bands at 35 k-points) on 16 vCPUs, summing to 74 s.", "Together these used 2.3 vCPU-hours."]}}